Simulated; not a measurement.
{"formula": "Al10Ge2O19", "space_group": "Cmc2_1", "property": "surface energy and band edges", "of": {"face": "(0 4 1)", "terminations": ["4 O, with Al3GeO (out of Al4GeO3) at 0.86 Å, 2 Al (out of Al2Ge) at 1.07 Å, O at 1.30 Å, O at 1.50 Å and 2 O at 1.85 Å beneath it as cut", "2 O, with Ge (out of Al2Ge) at 0.62 Å, AlO2 (out of Al4GeO3) at 0.79 Å, O at 1.27 Å and 3 O at 2.25 Å beneath it as cut"]}, "method": {"name": "r²SCAN on a slab", "program": "dft"}, "notes": ["The cut isn't flat, but goes round some atoms.", "The cut breaks 9.4 Al–O (1.71 to 1.94 Å) and 0.8 Ge–O (2.13 Å) bonds per nm², for the two new faces together.", "The slab's two sides differ, so its energy and stress are their means, and any pair of numbers is in the order of the terminations.", "The slab is bare and stoichiometric. A learned potential (PET-OMat) chose its cut.", "The remaining notes are on the crystal's structure and ground state.", "The gap in r²SCAN is typically 20 to 30% too narrow, by our tests."], "caution": "Some of these results are doubtful; see the notes after them.", "values": {"mean_surface_energy_J_per_m2": null, "ionisation_energy_eV": null, "electron_affinity_eV": null}, "structure": {"cell": {"a": 5.866, "b": 30.504, "c": 7.754}, "sites": [["Al", "4a", 0, 0.0236, 0], ["Al", "4a", 0, 0.0986, 0.3449], ["Al", "4a", 0, 0.2767, 0.0299], ["Al", "4a", 0, 0.3557, 0.3635], ["Al", "4a", 0, 0.4016, 0.8438], ["Al", "4a", 0, 0.4716, 0.5138], ["Al", "8b", 0.2431, 0.4411, 0.1712], ["Al", "8b", 0.2472, 0.3147, 0.6992], ["Ge", "4a", 0, 0.118, 0.9658], ["Ge", "4a", 0, 0.2552, 0.3871], ["O", "4a", 0, 0.0257, 0.6053], ["O", "4a", 0, 0.0758, 0.1267], ["O", "4a", 0, 0.0982, 0.7579], ["O", "4a", 0, 0.1535, 0.2719], ["O", "4a", 0, 0.2254, 0.139], ["O", "4a", 0, 0.282, 0.5899], ["O", "4a", 0, 0.3033, 0.2409], ["O", "4a", 0, 0.3428, 0.8011], ["O", "4a", 0, 0.4022, 0.2446], ["O", "4a", 0, 0.4275, 0.6506], ["O", "4a", 0, 0.4753, 0.0988], ["O", "8b", 0.2447, 0.1524, 0.9885], ["O", "8b", 0.2468, 0.0893, 0.4586], ["O", "8b", 0.2463, 0.2764, 0.8996], ["O", "8b", 0.249, 0.468, 0.3876]], "relaxed_in": "r²SCAN", "starting_structure": "a calculated one from the Materials Project", "slab": {"atoms": 186, "thickness_A": 16.3, "surface_cell": {"a": 5.87, "b": 21.95, "gamma": 97.7}}}, "ground_state": {"method": "r²SCAN", "program": "dft", "energy_above_hull_meV_per_atom": 67, "magnetic_order": "none"}, "notes_on_the_results": {"notes": ["As cut, the slab has an electric field inside, from a polar cut or from charge that passes between its sides, and it wasn't relaxed. Another termination of this face needn't have one. Such a field tilts a slab's levels, and makes its energy depend on its thickness. So its figures are unreliable, and none is given as a value."], "on_the_method": {"known_error": "None applies, since it gives no value."}}, "run_times": {"this_property": ["The learned potential PET-OMat, first guess at the structure, which DFT may not use (62 atoms): 29 s on 4 vCPUs (AMD EPYC).", "The learned potential PET-OMat, screening and relaxations of candidate slabs, 6 runs: from 4.2 min (at most 128 atoms, 1 face) to 12 min (at most 200 atoms, 7 faces) on 16 vCPUs, summing to 45 min.", "r²SCAN single point, 20 runs: from 14 s (62 atoms, 24 k-points) to 12 min (186 atoms, 40 k-points, cell with vacuum) on 16 vCPUs (AMD EPYC), summing to 74 min.", "r²SCAN single point (62 atoms, 6 k-points, cell with vacuum): 39 s on 4 vCPUs (AMD EPYC).", "r²SCAN single point, 2 runs (62 atoms): 29 s (32 k-points) and 5.2 min (400 k-points) on 16 vCPUs.", "r²SCAN single point, 2 runs (62 atoms): 7 s (350 k-points) and 7 s (360 k-points) on one H100 GPU.", "r²SCAN single point, 2 runs: 71 s (62 atoms, 30 k-points) and 3.0 min (124 atoms, 6 k-points, cell with vacuum) on 4 vCPUs (Intel Xeon 6975P-C).", "r²SCAN relaxation in a fixed cell (124 atoms, 6 k-points, cell with vacuum, 7 steps): 6 s on one H100 GPU.", "r²SCAN relaxation in a fixed cell, 3 runs (cell with vacuum): from 24 s (62 atoms, 9 k-points, 7 steps) to 2.7 min (186 atoms, 6 k-points, 7 steps) on 16 vCPUs (AMD EPYC), summing to 4.3 min.", "r²SCAN single point with band energies, 3 runs: from 13 s (62 atoms, 15 k-points, bands at 1 k-point) to 4.4 min (186 atoms, 6 k-points, bands at 14 k-points, cell with vacuum) on 16 vCPUs (AMD EPYC), summing to 6.6 min.", "HSE06 single point (62 atoms, 15 k-points): 34 s on 32 vCPUs (AMD EPYC).", "HSE06 single point, 2 runs (cell with vacuum): 64 s (62 atoms, 6 k-points) and 95 s (124 atoms, 2 k-points) on 16 vCPUs (AMD EPYC).", "Together these used 38 vCPU-hours and 20 s of an H100.", "These runs were for 8 cuts of its faces together."]}}